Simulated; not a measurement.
{"formula": "K2Cu2PaS4", "space_group": "C2/m", "property": "relaxed structure and formation energy", "method": {"name": "r²SCAN", "program": "dft", "known_error": "On compounds of Pa to Cm in our tests, with or without rVV10, it missed over 50 measured formation enthalpies by 0.07 to 0.08 eV per atom and 147 volumes by 2.2% on average. Its competing phases and elements may have used any of our builds. Put on one zero, their energies agreed within 0.13 meV per atom in nine of ten, but about one magnetic run in fifty ended in another state."}, "notes": ["A learned potential took the relaxation's first steps, and DFT finished it. No distortion of lower symmetry was looked for, except any that an order of spins or orbitals brings, so the crystal may be unstable against one.", "The values with spin–orbit coupling rest on a further run, with no atom moved and the spins started along c. All the others leave it out. With Pa to Cm we haven't tested the coupling's effect on the formation energy against measurement, and it can differ much between functionals and between programs.", "The hull is built from a list of measured and predicted phases of these elements, in the same method. Most of those were relaxed by a learned potential and then loosely by DFT, which in a few left the potential's cell as it was.", "In our tests the cohesive energies of 22 transition metals missed by 0.4 eV per atom on average, and a compound carries its elements' errors in proportion.", "In our tests the cohesive energies of Th to Cm missed by up to 1 eV per atom.", "A label such as S1 counts that element's sites, in the structure's order.", "The formation energy is relative to bcc K, fcc Cu, tetragonal Pa and orthorhombic S₈.", "Our list of phases has no other structure of this formula, so none was compared.", "Few compounds of Pa have been made, so a missing competing phase is likelier than usual.", "A partly filled 5f shell has several states in r²SCAN, and a calculation can end in one that is up to 0.1 eV per atom above the lowest, with another gap and another ranking of the magnetic orders.", "The moments on protactinium are the spins alone, without the orbital moment, which opposes the spin and is usually as large or larger. The real moments on protactinium, and their order, may be quite different, or they may vanish.", "Protactinium has no stable isotope, so this crystal is radioactive.", "Its gap is called direct or indirect in the zone of the magnetic cell, which is twice as large as the crystal's primitive cell and folds its bands. r²SCAN puts the filled 5f levels of protactinium too high and the empty ones too low, so the real gap may be much wider than r²SCAN's.", "Its two gaps alone don't show whether spin–orbit coupling has inverted the bands.", "r²SCAN can choose the wrong magnetic order, or give one to a crystal that really has none."], "values": {"formation_energy_eV_per_atom": -1.33, "energy_above_hull_meV_per_atom": 29, "cohesive_energy_eV_per_atom": 4.41, "band_gap_eV": 0.11, "gap_is_direct": true, "least_direct_gap_eV": 0.11, "density_g_per_cm3": 4.68, "volume_Å3_per_atom": 22.28, "magnetic_order": "antiferromagnetic", "kind_of_order_is_decided_in_this_method": true, "net_moment_μB_per_formula_unit": 0.0, "formation_energy_with_spin_orbit_eV_per_atom": -1.331, "band_gap_with_spin_orbit_eV": 0.05, "dimensions_of_bonding": 3, "is_polar": false, "nearest_neighbours_Å": {"Cu–S": 2.32, "Pa–S": 2.73, "K–S": 3.19}, "neighbours": {"K": "7 S at 3.19 to 3.43 Å", "Cu": "4 S (1 at 2.32, 2 at 2.37 and 1 at 2.40 Å), 2 Cu at 2.73 Å and 2 Pa at 3.28 Å [CuS₄ tetrahedron]", "Pa": "6 S (2 at 2.73 and 4 at 2.75 Å) and 4 Cu at 3.28 Å [PaS₆ octahedron]", "S1": "3 Cu (2 at 2.37 and 1 at 2.40 Å), 1 Pa at 2.73 Å and 3 K (2 at 3.19 and 1 at 3.43 Å)", "S2": "1 Cu at 2.32 Å, 2 Pa at 2.75 Å and 4 K (2 at 3.23 and 2 at 3.34 Å)"}, "shortest_distances_of_other_pairs_Å": {"K–Cu": 3.57, "K–K": 3.64, "Pa–Pa": 3.88}, "lowest_mixture_of_other_formulas": [{"formula": "K2Cu3PaS5", "space_group": "Cmcm", "share_of_atoms": 0.407, "formation_energy_eV_per_atom": -1.219, "structure_is_by_analogy": true}, {"formula": "K3PaS4", "space_group": "P2/c", "share_of_atoms": 0.296, "formation_energy_eV_per_atom": -1.758, "structure_is_by_analogy": true}, {"formula": "KCuPaS3", "space_group": "Cmcm", "share_of_atoms": 0.222, "formation_energy_eV_per_atom": -1.538, "structure_is_by_analogy": true}, {"formula": "Cu", "share_of_atoms": 0.074}], "energy_above_that_mixture_meV_per_atom": 29}, "structure": {"cell": {"a": 14.376, "b": 3.881, "c": 7.659, "beta": 110.23}, "sites": [["K", "4i", 0.1343, 0, 0.5617], ["Cu", "4i", 0.3189, 0, 0.0152], ["Pa", "2a", 0, 0, 0], ["S", "4i", 0.2006, 0, 0.1726], ["S", "4i", 0.477, 0, 0.2368]], "relaxed_in": "r²SCAN", "before_relaxation": {"source": "a calculated one from the Alexandria database", "space_group": "C2/m", "cell": {"a": 14.416, "b": 3.912, "c": 7.686, "beta": 109.89}, "sites": [["K", "4i", 0.135, 0, 0.5634], ["Cu", "4i", 0.3201, 0, 0.014], ["Pa", "2a", 0, 0, 0], ["S", "4i", 0.1999, 0, 0.1724], ["S", "4i", 0.4781, 0, 0.2352]]}}, "notes_on_the_results": {"notes": ["Through its 4 S, Cu shares edges with 2 Cu and 2 Pa, and corners with 2 Cu (Cu–S–Cu 110°) and 1 Pa. Through its 6 S, Pa shares edges with 4 Cu and 2 Pa, and corners with 2 Cu. That count leaves out K."]}, "run_times": {"relaxation_and_ground_state": ["The learned potential PET-MAD, first guess at the structure, which DFT may not use (9 atoms): 14 s on 4 vCPUs (AMD EPYC).", "r²SCAN single point, 2 runs (9 atoms): 28 s (225 k-points, light settings) and 32 s (60 k-points, spin-polarised) on 4 vCPUs (Intel Xeon).", "r²SCAN single point, 20 runs (spin-polarised): from 6 s (9 atoms, 225 k-points, light settings) to 1.9 min (18 atoms, 120 k-points, light settings) on 16 vCPUs, summing to 11 min.", "r²SCAN relaxation, 2 runs (spin-polarised): 21 s (9 atoms, 200 k-points, 5 steps) and 88 s (18 atoms, 4×4×4 k-mesh, 6 steps) on 16 vCPUs (Intel Xeon).", "r²SCAN single point with band energies, 3 runs (18 atoms, spin-polarised): from 17 s (40 k-points, bands at 9 k-points) to 47 s (300 k-points, bands at 133 k-points) on 16 vCPUs, summing to 99 s.", "r²SCAN+SOC single point with band energies, 2 runs (18 atoms, 40 k-points): 33 s (bands at 9 k-points) and 76 s (with a search for the band edges over many further k-points) on 16 vCPUs (Intel Xeon).", "Together these used 4.4 vCPU-hours."]}}